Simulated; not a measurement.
{"material": "amorphous Hf₇₆Ge₂₄ oxide", "nominal_atomic_percent": {"Ge": 8.0, "Hf": 25.33, "O": 66.67}, "how_its_cells_were_made": "The learned potential PET-MAD-S 1.6 cooled 6 melts of about 100 atoms (starting temperature 4100 to 4500 K) at 89 to 98 K/ps, with its pressure corrected to DFT's, to 45% of their starting temperature, and then to 300 K in a few ps. VASP, in r²SCAN+rVV10 without spin, then relaxed each glass's atoms and volume at 0 K. Springs kept the hot anions from pairing. So fast a quench leaves more disorder than a real glass has, and the composition may really crystallise or unmix.", "cell": "Number 4 of 6. One cell's values scatter about the glass's.", "atoms_in_the_cell": {"Ge": 8, "Hf": 26, "O": 68}, "structure": {"method": "A learned potential's quench, last relaxed in r²SCAN+rVV10 by our DFT code.", "cubic_cell_side_angstrom": 10.787, "positions_angstrom": {"Ge": [[5.06, 8.37, 0.75], [6.46, 1.42, 0.41], [9.79, 9.35, 1.17], [4.0, 7.96, 3.68], [6.65, 3.84, 2.23], [8.1, 5.35, 6.75], [9.17, 7.36, 4.61], [3.01, 2.59, 3.25]], "Hf": [[4.75, 5.0, 4.94], [2.24, 10.39, 8.95], [0.23, 0.79, 6.49], [10.52, 1.17, 3.02], [8.45, 7.81, 9.24], [1.42, 4.42, 5.63], [5.87, 0.24, 3.18], [2.88, 6.13, 7.96], [3.18, 2.86, 10.3], [6.04, 10.34, 8.78], [5.68, 7.28, 6.97], [1.06, 9.15, 3.48], [10.7, 4.86, 9.24], [4.77, 2.16, 7.0], [0.52, 8.23, 7.16], [0.77, 4.3, 1.94], [6.08, 4.96, 9.81], [3.81, 9.73, 6.11], [3.12, 10.7, 1.34], [7.58, 2.23, 4.98], [1.93, 7.61, 0.19], [8.4, 6.07, 1.38], [8.09, 2.57, 8.14], [0.08, 1.64, 10.4], [4.03, 5.57, 1.68], [7.97, 10.04, 6.37]], "O": [[1.23, 8.68, 9.11], [1.66, 6.16, 9.59], [8.68, 8.19, 0.49], [0.45, 8.34, 1.43], [9.28, 2.16, 4.09], [8.96, 1.18, 6.7], [3.72, 7.97, 7.48], [5.64, 3.17, 5.54], [9.35, 5.96, 5.67], [0.77, 2.6, 5.99], [9.72, 10.01, 2.78], [3.45, 6.16, 3.58], [6.29, 5.43, 1.14], [3.11, 9.39, 10.59], [6.81, 3.13, 0.57], [2.92, 3.59, 1.77], [5.13, 4.33, 3.01], [6.32, 3.44, 8.56], [3.15, 3.56, 4.66], [1.38, 10.78, 2.2], [3.98, 7.08, 0.16], [1.99, 5.91, 1.36], [5.88, 9.34, 6.89], [3.97, 1.17, 2.88], [0.66, 4.89, 3.79], [7.18, 1.02, 9.66], [5.01, 6.01, 8.47], [9.93, 9.63, 6.76], [1.53, 6.66, 6.54], [4.67, 1.38, 0.17], [4.29, 4.47, 10.61], [1.82, 9.97, 6.93], [10.07, 10.64, 0.04], [2.62, 8.7, 4.76], [2.15, 1.02, 10.63], [8.81, 4.7, 8.28], [6.48, 5.58, 5.98], [4.9, 7.18, 5.14], [7.88, 9.56, 8.39], [3.48, 2.73, 8.43], [9.64, 2.79, 9.39], [4.12, 10.74, 8.24], [0.59, 0.05, 4.62], [1.03, 4.56, 7.7], [10.12, 5.27, 0.67], [8.88, 7.19, 2.92], [3.9, 0.88, 5.78], [5.24, 7.44, 2.3], [7.16, 0.38, 1.6], [10.77, 8.04, 4.81], [10.12, 7.08, 8.52], [7.14, 0.25, 4.75], [7.92, 8.38, 5.29], [7.55, 6.94, 7.66], [3.45, 4.91, 6.49], [0.71, 0.88, 8.5], [5.02, 9.92, 1.58], [6.56, 2.28, 3.2], [8.15, 3.57, 6.34], [6.03, 8.77, 10.11], [10.4, 2.44, 1.4], [7.71, 6.18, 10.16], [4.87, 9.55, 4.2], [2.84, 8.65, 2.31], [8.14, 4.56, 2.72], [6.51, 1.11, 7.26], [1.23, 3.51, 10.37], [1.29, 2.43, 3.22]]}}, "density": {"method": "The volume that VASP's r²SCAN+rVV10 gave after the learned potential's quench.", "known_error": "It was 4% from the measured density (root mean square) in 45 oxide glasses and dense films.", "g_per_cm3": 8.35}, "thermal_conductivity": {"method": "Calculated by the harmonic theory of Allen and Feldman, in r²SCAN+rVV10 without spin, by our plane-wave PAW DFT code. That relaxed the cell's atoms again at its volume, to 0.003 eV/Å, and found its force constants by perturbation theory, at 500 eV and Γ. They were interpolated to 4×4×4 wavevectors, with the long-ranged forces of the Born charges. A mode's diffusivity sums its couplings to the others by the heat flux, and we gave that sum's delta function a Gaussian's standard deviation of 1.1 meV, which is four spacings of the lower half of the modes. The modes have Bose–Einstein statistics, and the structure is frozen at every temperature. Anharmonicity, the long free paths of sound waves, any electrons' heat and a film's interfaces are left out.", "known_error": "It usually reads low, and it failed its check on films. For about 55 bulk oxide glasses at room temperature, it gave a median 0.8 of the measured value, and 0.65 to 1.1 for eight in ten. About a quarter of those were measured as diffusivities, which we multiplied by our own heat capacities. For 19 oxide and nitride films the median was 0.8 too, but that range was 0.5 to 1.6, and it predicted the changes between one laboratory's films no better than assuming none. In–Zn and In–Ga–Zn oxides read 0.45 to 0.75, and no oxide of Hf or Zr could be checked. Other temperatures are nearly unchecked, and the cold values can be much lower still, as Si₃N₄'s was at 100 K.", "at_300_k_w_per_m_k": 0.791, "along_x_y_and_z_at_300_k_w_per_m_k": [0.684, 0.827, 0.861], "by_temperature_w_per_m_k": {"100 K": 0.379, "150 K": 0.527, "200 K": 0.642, "250 K": 0.728, "300 K": 0.791, "400 K": 0.872, "500 K": 0.918, "600 K": 0.947}}, "dielectric_response": {"method": "Perturbation theory in r²SCAN+rVV10 by our DFT code, on a shifted 2×2×2 mesh, with the ions' part from the harmonic modes at Γ. One soft mode can dominate that part in a cell.", "known_error": "These weren't themselves checked against measurements. In 356 oxide cells both constants were a median 2% above those of a method in VASP, whose static constant erred by about 25% against measured oxides. That one was 1.6 to 1.8 times too high for five of nine films with much La or Zr, and only 0.4 to 0.6 of the four highest measured constants, those of Nb₂O₅, SrTa₂O₆, LaLuO₃ and a bismuth borate.", "electronic_dielectric_constant": 4.12, "static_dielectric_constant": 16.6, "mean_born_charges_e": {"Ge": 3.75, "Hf": 4.94, "O": -2.33}}, "run_times": ["r²SCAN+rVV10 relaxation, perturbation theory with a field and Allen–Feldman sums in our DFT code (102 atoms): 867 s on 16 vCPUs (AMD EPYC)."]}